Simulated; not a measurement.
{"series": "on several surfaces: first AlMe₂(OiPr) monomer binds at X–H and loses Me as CH₄; and in this step the radical OH replaces the grafted group's Me, which leaves as a radical", "what_changes": "the surface", "about": "These values are gathered from the members' own records, and the series may have further members that aren't given here. A pair of members is compared in the methods that have both. The methods disagree on it if two put it in opposite orders, each by more than any stated margin, and it's otherwise too close to tell if one is within that margin. Signs are counted likewise. A percentage is null where the mean size is within the margin. Agreement between methods doesn't show that they're right.", "quantities": [{"quantity": "the largest rise on the whole way from the reactants to the products, any desorption included, in eV", "methods_and_checks": [{"for": ["hydroxylated α-Al₂O₃(0001), with 15.3 bridging OH per nm²"], "about": "Plane-wave PAW DFT on slabs in the DFT code, with no zero-point terms. A learned potential proposed the structures, r²SCAN+rVV10 converged them, and any other method is a single point on those. This sort of step hasn't been checked against measurements. Where 17 of our saddles' energies from the gas were set against experiments, mostly for small molecules on silicon and metals, r²SCAN+rVV10 was off by 0.38 eV on average (70% of their mean size), and too low in 16. On the same structures the error was 0.30 eV (55%) in rev-vdW-DF2, 0.28 eV (51%) in RPBE. RPBE has no dispersion term, so can put a state that dispersion binds, as it does a large adsorbed molecule, far too high. The methods' agreement is therefore also counted without it."}, {"for": ["α-cristobalite SiO₂(101) with 4.9 single silanols per nm²"], "about": "Plane-wave PAW DFT on slabs in the DFT code, with no zero-point terms. A learned potential proposed the structures, r²SCAN+rVV10 converged them, and any other method is a single point on those. This sort of step hasn't been checked against measurements. Where 17 of our saddles' energies from the gas were set against experiments, mostly for small molecules on silicon and metals, r²SCAN+rVV10 was off by 0.38 eV on average (70% of their mean size), and too low in 16. On the same structures the error was 0.30 eV (55%) in rev-vdW-DF2, 0.28 eV (51%) in RPBE. RPBE has no dispersion term, so can put a state that dispersion binds, as it does a large adsorbed molecule, far too high. The methods' agreement is therefore also counted without it. A value “on a cluster” is a hybrid's on the slab, corrected to the named method on a cluster that is cut from it, and so isn't independent of that hybrid's."}], "members": [{"member": "hydroxylated α-Al₂O₃(0001), with 15.3 bridging OH per nm²", "note": "No saddle was found. Its radical was aimed by rule.", "r²SCAN+rVV10": 0.28, "HSE06-D3(BJ)": 0.3, "rev-vdW-DF2": 0.27, "RPBE": 0.0, "ωB97M-V": 0.28}, {"member": "α-cristobalite SiO₂(101) with 4.9 single silanols per nm²", "note": "Its own record lists a doubt. Its saddle is very loose, or another motion's.", "r²SCAN+rVV10": 0.37, "CCSD(T) on a cluster": 0.34, "HSE06-D3(BJ)": 0.4, "rev-vdW-DF2": 0.37, "RPBE": 0.53, "ωB97M-V": 0.3}], "agreement": {"margin": 0.03, "all methods but RPBE and CCSD(T) on a cluster": {"on_each_member's_sign": {"agree": 2, "disagree": 0}, "on_each_pair's_order": {"agree": 0, "disagree": 0, "too_close_to_tell": 1}}, "all methods": {"on_each_member's_sign": {"agree": 1, "disagree": 0, "too_close_to_tell": 1}, "on_each_pair's_order": {"agree": 0, "disagree": 0, "too_close_to_tell": 1}}, "HSE06-D3(BJ) against r²SCAN+rVV10": {"on_each_member's_sign": {"agree": 2, "disagree": 0}, "on_each_pair's_order": {"agree": 1, "disagree": 0}, "mean_difference": 0.025, "mean_absolute_difference_as_percent_of_the_mean_size": 7.7, "mean_absolute_difference_in_changes_between_members_as_percent_of_their_mean_size": 11.1}, "rev-vdW-DF2 against r²SCAN+rVV10": {"on_each_member's_sign": {"agree": 2, "disagree": 0}, "on_each_pair's_order": {"agree": 1, "disagree": 0}, "mean_difference": -0.005, "mean_absolute_difference_as_percent_of_the_mean_size": 1.5, "mean_absolute_difference_in_changes_between_members_as_percent_of_their_mean_size": 11.1}, "ωB97M-V against r²SCAN+rVV10": {"on_each_member's_sign": {"agree": 2, "disagree": 0}, "on_each_pair's_order": {"agree": 0, "disagree": 0, "too_close_to_tell": 1}, "mean_difference": -0.035, "mean_absolute_difference_as_percent_of_the_mean_size": 10.8, "mean_absolute_difference_in_changes_between_members_as_percent_of_their_mean_size": 77.8}, "RPBE against r²SCAN+rVV10": {"on_each_member's_sign": {"agree": 1, "disagree": 0, "too_close_to_tell": 1}, "on_each_pair's_order": {"agree": 1, "disagree": 0}, "mean_difference": -0.06, "mean_absolute_difference_as_percent_of_the_mean_size": 67.7, "mean_absolute_difference_in_changes_between_members_as_percent_of_their_mean_size": 488.9}}}, {"quantity": "the reaction energy, in eV", "methods_and_checks": [{"for": ["hydroxylated α-Al₂O₃(0001), with 15.3 bridging OH per nm²"], "about": "Plane-wave PAW DFT on slabs in the DFT code, with no zero-point terms. A learned potential proposed the structures, r²SCAN+rVV10 converged them, and any other method is a single point on those. This sort of step hasn't been checked against measurements. Where 17 of our saddles' energies from the gas were set against experiments, mostly for small molecules on silicon and metals, r²SCAN+rVV10 was off by 0.38 eV on average (70% of their mean size), and too low in 16. On the same structures the error was 0.30 eV (55%) in rev-vdW-DF2, 0.28 eV (51%) in RPBE. RPBE has no dispersion term, so can put a state that dispersion binds, as it does a large adsorbed molecule, far too high. The methods' agreement is therefore also counted without it."}, {"for": ["α-cristobalite SiO₂(101) with 4.9 single silanols per nm²"], "about": "Plane-wave PAW DFT on slabs in the DFT code, with no zero-point terms. A learned potential proposed the structures, r²SCAN+rVV10 converged them, and any other method is a single point on those. This sort of step hasn't been checked against measurements. Where 17 of our saddles' energies from the gas were set against experiments, mostly for small molecules on silicon and metals, r²SCAN+rVV10 was off by 0.38 eV on average (70% of their mean size), and too low in 16. On the same structures the error was 0.30 eV (55%) in rev-vdW-DF2, 0.28 eV (51%) in RPBE. RPBE has no dispersion term, so can put a state that dispersion binds, as it does a large adsorbed molecule, far too high. The methods' agreement is therefore also counted without it. A value “on a cluster” is a hybrid's on the slab, corrected to the named method on a cluster that is cut from it, and so isn't independent of that hybrid's."}], "members": [{"member": "hydroxylated α-Al₂O₃(0001), with 15.3 bridging OH per nm²", "note": "Its radical was aimed by rule.", "r²SCAN+rVV10": -2.54, "HSE06-D3(BJ)": -2.3, "rev-vdW-DF2": -2.44, "RPBE": -2.21, "ωB97M-V": -2.38}, {"member": "α-cristobalite SiO₂(101) with 4.9 single silanols per nm²", "note": "Its own record lists a doubt.", "r²SCAN+rVV10": -2.08, "CCSD(T) on a cluster": -2.04, "HSE06-D3(BJ)": -1.89, "rev-vdW-DF2": -2.03, "RPBE": -1.92, "ωB97M-V": -1.94}], "agreement": {"margin": 0.03, "all methods but RPBE and CCSD(T) on a cluster": {"on_each_member's_sign": {"agree": 2, "disagree": 0}, "on_each_pair's_order": {"agree": 1, "disagree": 0}}, "all methods": {"on_each_member's_sign": {"agree": 2, "disagree": 0}, "on_each_pair's_order": {"agree": 1, "disagree": 0}}, "HSE06-D3(BJ) against r²SCAN+rVV10": {"on_each_member's_sign": {"agree": 2, "disagree": 0}, "on_each_pair's_order": {"agree": 1, "disagree": 0}, "mean_difference": 0.215, "mean_absolute_difference_as_percent_of_the_mean_size": 9.3, "mean_absolute_difference_in_changes_between_members_as_percent_of_their_mean_size": 10.9}, "rev-vdW-DF2 against r²SCAN+rVV10": {"on_each_member's_sign": {"agree": 2, "disagree": 0}, "on_each_pair's_order": {"agree": 1, "disagree": 0}, "mean_difference": 0.075, "mean_absolute_difference_as_percent_of_the_mean_size": 3.2, "mean_absolute_difference_in_changes_between_members_as_percent_of_their_mean_size": 10.9}, "ωB97M-V against r²SCAN+rVV10": {"on_each_member's_sign": {"agree": 2, "disagree": 0}, "on_each_pair's_order": {"agree": 1, "disagree": 0}, "mean_difference": 0.15, "mean_absolute_difference_as_percent_of_the_mean_size": 6.5, "mean_absolute_difference_in_changes_between_members_as_percent_of_their_mean_size": 4.3}, "RPBE against r²SCAN+rVV10": {"on_each_member's_sign": {"agree": 2, "disagree": 0}, "on_each_pair's_order": {"agree": 1, "disagree": 0}, "mean_difference": 0.245, "mean_absolute_difference_as_percent_of_the_mean_size": 10.6, "mean_absolute_difference_in_changes_between_members_as_percent_of_their_mean_size": 37.0}}}]}